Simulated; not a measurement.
{"formula": "YAl3(BO3)4", "space_group": "R32", "property": "the elastic constants, and the bulk, shear and Young's moduli, in a hybrid", "method": {"name": "small strains in a hybrid, starting from the crystal as relaxed in HSEsol", "program": "dft", "run_in": "HSEsol", "as_run": ["The DFT code strained the relaxed crystal in HSEsol. Its stresses are corrected for a coarse k-mesh by runs of r²SCAN."], "by_quantity": ["bulk modulus: HSEsol, Hill's mean"], "in_general": "The crystal is strained slightly along each independent direction, in the hybrid that relaxed it and its own magnetic order. Each cell's atoms are relaxed on a coarse k-mesh, and r²SCAN's change of stress on a fine one corrects for that, except in a magnetic or correlated insulator, or where a strain nearly closes r²SCAN's gap. The moduli are Hill's means at 0 K. The DFT code relaxes the crystal and each strained cell's atoms, and gives the stresses. Our own scripts combine them and fit the constants."}, "notes": ["The DFT code strained the relaxed crystal in HSEsol. Its stresses are corrected for a coarse k-mesh by runs of r²SCAN."], "structure": {"cell": {"a": 9.231, "c": 7.163}, "sites": [["Y", "3a", 0, 0, 0], ["Al", "9d", 0.4441, 0, 0], ["B", "3b", 0, 0, 0.5], ["B", "9e", 0.557, 0, 0.5], ["O", "9e", 0.1489, 0, 0.5], ["O", "9e", 0.4086, 0, 0.5], ["O", "18f", 0.0333, 0.8165, 0.1874]], "relaxed_in": "HSEsol", "starting_structure": "a calculated one from the Materials Project"}, "values": {"bulk_modulus_in_GPa": 212, "shear_modulus_in_GPa": 91, "Young's_modulus_in_GPa": 239}, "notes_on_the_results": {"notes": ["Elastic constants in GPa (atoms relaxed under strains of about 1%, x along a and y in the plane of a and b): C₁₁ = 428, C₁₂ = 224, C₁₃ = 104, C₃₃ = 280, C₄₄ = 76.4, C₁₄ = 28.3.", "A polycrystal, by Hill's mean: bulk modulus 212 GPa, shear modulus 91.2 GPa, Young's modulus 239 GPa, Poisson's ratio 0.31.", "Held at the hybrid's lattice and not its own, and with its atoms relaxed, r²SCAN gives a bulk modulus of 223 GPa and a shear modulus of 92.7 GPa."]}, "run_times": {"this_calculation": ["r²SCAN relaxation in a fixed cell for the elastic constants, 5 runs (20 atoms, 100 k-points): from 11 s (4 steps) to 16 s (6 steps) on 16 vCPUs (AMD EPYC), summing to 66 s.", "HSEsol relaxation in a fixed cell for the elastic constants, 4 runs (20 atoms, 3×3×3 k-mesh): from 57 s to 1.9 min (both of those: 3 steps) on 16 vCPUs, summing to 5.3 min.", "r²SCAN single point for the elastic constants, 8 runs (20 atoms): from 5 s (3×3×3 k-mesh) to 9 s (100 k-points) on 4 vCPUs (AMD EPYC), summing to 56 s.", "Together these used 1.8 vCPU-hours."]}}